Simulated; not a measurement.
{"formula": "CsCaPS4", "space_group": "P2_1/m", "property": "electric field gradients and quadrupole couplings", "method": {"name": "r²SCAN+rVV10", "program": "dft", "known_error": "In our tests on 74 crystals, 83 quadrupole couplings of various elements lay typically 10% from the measured ones, and within 25% four times in five, though small ones can be far off."}, "notes": ["The gradients are for atoms at rest. Vzz is the tensor's principal value of largest size. A coupling is the size of eQVzz/h, for the isotope's tabulated quadrupole moment Q (Stone, IAEA, INDC(NDS)-0833, 2021). A site's number counts its element's sites in the structure's order.", "The remaining notes are on the crystal's structure and ground state.", "The gap in r²SCAN+rVV10 is typically 20 to 30% too narrow, by our tests."], "caution": "Some of these results are doubtful; see the notes after them.", "structure": {"cell": {"a": 6.349, "b": 6.716, "c": 9.302, "beta": 109.45}, "sites": [["Cs", "2e", 0.216, 0.25, 0.4295], ["Ca", "2e", 0.2693, 0.25, 0.9574], ["P", "2e", 0.6962, 0.25, 0.8273], ["S", "2e", 0.8898, 0.25, 0.0515], ["S", "2e", 0.8859, 0.25, 0.6887], ["S", "4f", 0.5097, 0.506, 0.2117]], "relaxed_in": "r²SCAN+rVV10", "starting_structure": "a calculated one from the Alexandria database"}, "values": {"sites": {"Cs": {"Vzz_1e21_V_per_m2": 6.79, "asymmetry": 0.32, "isotope": "133Cs", "quadrupole_coupling_size_MHz": 0.563, "highest_NQR_line_MHz": 0.119}, "Ca": {"Vzz_1e21_V_per_m2": 1.63, "asymmetry": 0.86, "isotope": "43Ca", "quadrupole_coupling_size_MHz": 1.61, "highest_NQR_line_MHz": 0.317}, "P": {"Vzz_1e21_V_per_m2": -0.22, "asymmetry": 0.82}, "S1": {"Vzz_1e21_V_per_m2": 17.9, "asymmetry": 0.05, "Vzz_axis": "towards a neighbouring P", "isotope": "33S", "quadrupole_coupling_size_MHz": 30.1, "highest_NQR_line_MHz": 15.0}, "S2": {"Vzz_1e21_V_per_m2": 18.4, "asymmetry": 0.14, "Vzz_axis": "towards a neighbouring P", "isotope": "33S", "quadrupole_coupling_size_MHz": 30.9, "highest_NQR_line_MHz": 15.5}, "S3": {"Vzz_1e21_V_per_m2": 18.0, "asymmetry": 0.04, "Vzz_axis": "towards a neighbouring P", "isotope": "33S", "quadrupole_coupling_size_MHz": 30.3, "highest_NQR_line_MHz": 15.1}}}, "ground_state": {"method": "r²SCAN+rVV10", "program": "dft", "energy_above_hull_meV_per_atom": 0, "magnetic_order": "none"}, "notes_on_the_results": {"notes": ["By Löwdin's projections, S1's p orbital along the axis of Vzz holds 1.19 electrons, and the two across it 1.74 each on average; S2's p orbital along the axis of Vzz holds 1.19 electrons, and the two across it 1.72 each on average; S3's p orbital along the axis of Vzz holds 1.20 electrons, and the two across it 1.72 each on average. These counts move charge from anions to cations, so they compare only between sites with like neighbours, and to about 0.03 electron. In our tests such counts followed large changes of a gradient, but not always those of about 10%.", "Where the asymmetry is near 1, Vzz's sign and axis say little."]}, "run_times": {"this_property": ["r²SCAN+rVV10 single point with electric field gradients (14 atoms, 120 k-points): 13 s on 16 vCPUs (Intel Xeon).", "r²SCAN+rVV10 single point (14 atoms, 120 k-points): 13 s on 16 vCPUs (Intel Xeon).", "Together these used 6.9 vCPU-minutes."]}}